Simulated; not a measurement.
{"formula": "Ba2LuRhO6", "space_group": "Fm-3m", "property": "relaxed structure and formation energy", "method": {"name": "r²SCAN", "program": "dft", "known_error": "On oxides and halides in our tests, it missed measured formation enthalpies by 0.07 eV per atom and volumes by 1% on average. Its competing phases and elements may have used any of our builds. Put on one zero, their energies agreed within 0.13 meV per atom in nine of ten, but about one magnetic run in fifty ended in another state."}, "notes": ["A learned potential took the relaxation's first steps, and DFT finished it. No distortion of lower symmetry was looked for, except any that an order of spins or orbitals brings, so the crystal may be unstable against one.", "The hull is built from a list of measured and predicted phases of these elements, in the same method. Most of those were relaxed by a learned potential and then loosely by DFT, which in a few left the potential's cell as it was.", "In our tests the cohesive energies of 22 transition metals missed by 0.4 eV per atom on average, and a compound carries its elements' errors in proportion.", "The states at the Fermi level are averaged over about 0.1 eV.", "The formation energy is relative to bcc Ba, hcp Lu (ferromagnetic in r²SCAN, unlike the real metal; the moments lower that metal by about 25 meV per Lu atom), fcc Rh and O₂ molecules.", "Our list of phases has no other structure of this formula, so none was compared.", "Without a U, r²SCAN can turn an insulating oxide or halide with moments into a metal.", "The calculation leaves out spin–orbit coupling, which is strong on Rh, and can change or remove the moments, and with them the order and any gap.", "r²SCAN can give a metal moments that are too large, or that the real one lacks, and can choose the wrong order."], "caution": "Some of these results are doubtful; see the notes after them.", "structure": {"cell": {"a": 8.262}, "sites": [["Ba", "8c", 0.25, 0.25, 0.25], ["Lu", "4a", 0, 0, 0], ["Rh", "4b", 0.5, 0.5, 0.5], ["O", "24e", 0.2625, 0, 0]], "relaxed_in": "r²SCAN", "before_relaxation": {"source": "a calculated one from the Alexandria database", "space_group": "Fm-3m", "cell": {"a": 8.345}, "sites": [["Ba", "8c", 0.25, 0.25, 0.25], ["Lu", "4a", 0, 0, 0], ["Rh", "4b", 0.5, 0.5, 0.5], ["O", "24e", 0.2608, 0, 0]]}}, "values": {"formation_energy_eV_per_atom": -2.576, "energy_above_hull_meV_per_atom": 0, "cohesive_energy_eV_per_atom": 5.66, "band_gap_eV": 0.0, "states_at_fermi_level_per_eV_per_atom": 0.34, "unenhanced_sommerfeld_coefficient_mJ_per_K2_per_mol_of_atoms": 0.81, "density_g_per_cm3": 7.64, "volume_Å3_per_atom": 14.1, "magnetic_order": "ferromagnetic", "kind_of_order_is_decided_in_this_method": true, "net_moment_μB_per_formula_unit": 2.0, "dimensions_of_bonding": 3, "is_polar": false, "nearest_neighbours_Å": {"Rh–O": 1.96, "Lu–O": 2.17, "Ba–O": 2.92}, "neighbours": {"Ba": "12 O at 2.92 Å [BaO₁₂ cuboctahedron]", "Lu": "6 O at 2.17 Å [LuO₆ octahedron]", "Rh": "6 O at 1.96 Å [RhO₆ octahedron]", "O": "1 Rh at 1.96 Å, 1 Lu at 2.17 Å and 4 Ba at 2.92 Å"}, "shortest_distances_of_other_pairs_Å": {"Ba–Lu": 3.58, "Ba–Rh": 3.58}, "lowest_mixture_of_other_formulas": [{"formula": "Ba4Rh3O10", "space_group": "P2_1/c", "share_of_atoms": 0.523, "formation_energy_eV_per_atom": -2.0, "structure_is_by_analogy": true}, {"formula": "Lu2O3", "space_group": "Ia-3", "share_of_atoms": 0.231, "formation_energy_eV_per_atom": -3.86, "structure_is_from": "the Materials Project"}, {"formula": "BaO2", "space_group": "I4/mmm", "share_of_atoms": 0.162, "formation_energy_eV_per_atom": -2.087, "structure_is_from": "the Materials Project"}, {"formula": "Ba3LuRhO6", "space_group": "R-3c", "share_of_atoms": 0.085, "formation_energy_eV_per_atom": -2.765, "structure_is_by_analogy": true}], "energy_above_that_mixture_meV_per_atom": -67}, "notes_on_the_results": {"notes": ["Through its 12 O, Ba shares faces with 6 Ba, 4 Lu and 4 Rh, and corners with 12 Ba. Through its 6 O, Lu shares faces with 8 Ba, and corners with 6 Rh. Through its 6 O, Rh shares faces with 8 Ba, and corners with 6 Lu.", "The relaxed crystal is itself among the listed phases, one from Alexandria.", "The Rh ions lie on a symmetry axis and, by a rough count from the net moment, may have their d level partly filled. Uniform strains that split it led to no clearly lower state, but no run started from a Jahn–Teller distortion that alternates from ion to ion. So r²SCAN could have missed a gap that needs such a distortion, or an order of the orbitals or charges."]}, "run_times": {"relaxation_and_ground_state": ["The learned potential PET-MAD, first guess at the structure, which DFT may not use (10 atoms): 20 s on 4 vCPUs (AMD EPYC).", "r²SCAN single point, 13 runs: from 7 s (10 atoms, 5×5×5 k-mesh, light settings) to 44 s (10 atoms, 1,024 k-points, spin-polarised) on 4 vCPUs (Intel Xeon), summing to 3.9 min.", "r²SCAN single point, 3 runs (spin-polarised): from 17 s (40 atoms, 64 k-points, light settings) to 56 s (40 atoms, 256 k-points) on 16 vCPUs (Intel Xeon), summing to 99 s.", "r²SCAN relaxation, 3 runs (spin-polarised): from 13 s (10 atoms, 7×7×7 k-mesh, 5 steps) to 46 s (20 atoms, 392 k-points, 4 steps) on 16 vCPUs, summing to 91 s.", "r²SCAN single point with band energies, 2 runs (10 atoms, 1,024 k-points, spin-polarised): 9 s (bands at 17 k-points) and 19 s (bands at 68 k-points) on 16 vCPUs (Intel Xeon).", "r²SCAN single point with band energies (10 atoms, 1,024 k-points, bands at 15 k-points, spin-polarised): 37 s on 4 vCPUs (Intel Xeon).", "Together these used 78 vCPU-minutes."]}}